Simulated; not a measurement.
{"formula": "RhAuGe2", "space_group": "R-3m", "property": "relaxed structure and formation energy", "method": {"name": "r²SCAN", "program": "dft", "known_error": "On alloys and other crystals with few anions or none in our tests, it missed measured formation enthalpies by 0.05 eV per atom and volumes by 1.5% on average. Its competing phases and elements may have used any of our builds. Put on one zero, their energies agreed within 0.13 meV per atom in nine of ten, but about one magnetic run in fifty ended in another state."}, "notes": ["A learned potential took the relaxation's first steps, and DFT finished it. No distortion of lower symmetry was looked for, except any that an order of spins or orbitals brings, so the crystal may be unstable against one.", "The values with spin–orbit coupling rest on a further run, with no atom moved. All the others leave it out.", "The hull is built from a list of measured and predicted phases of these elements, in the same method. Most of those were relaxed by a learned potential and then loosely by DFT, which in a few left the potential's cell as it was.", "In our tests the cohesive energies of 22 transition metals missed by 0.4 eV per atom on average, and a compound carries its elements' errors in proportion.", "The states at the Fermi level are averaged over about 0.1 eV.", "The formation energy is relative to fcc Rh, fcc Au and diamond Ge.", "Our list of phases has no other structure of this formula, so none was compared."], "structure": {"cell": {"a": 3.057, "c": 25.646}, "sites": [["Rh", "3a", 0, 0, 0], ["Au", "3b", 0, 0, 0.5], ["Ge", "6c", 0, 0, 0.4036]], "relaxed_in": "r²SCAN", "before_relaxation": {"source": "a calculated one from the Alexandria database", "space_group": "R-3m", "cell": {"a": 3.055, "c": 26.132}, "sites": [["Rh", "3a", 0, 0, 0], ["Au", "3b", 0, 0, 0.5], ["Ge", "6c", 0, 0, 0.404]]}}, "values": {"formation_energy_eV_per_atom": -0.144, "energy_above_hull_meV_per_atom": 141, "cohesive_energy_eV_per_atom": 4.3, "band_gap_eV": 0.0, "states_at_fermi_level_per_eV_per_atom": 0.58, "unenhanced_sommerfeld_coefficient_mJ_per_K2_per_mol_of_atoms": 1.37, "density_g_per_cm3": 10.69, "volume_Å3_per_atom": 17.29, "magnetic_order": "none", "formation_energy_with_spin_orbit_eV_per_atom": -0.146, "band_gap_with_spin_orbit_eV": 0.0, "states_at_fermi_level_with_spin_orbit_per_eV_per_atom": 0.54, "dimensions_of_bonding": 3, "is_polar": false, "nearest_neighbours_Å": {"Au–Ge": 2.47, "Rh–Ge": 2.52}, "neighbours": {"Rh": "6 Ge at 2.52 Å and 6 Rh at 3.06 Å [distorted cuboctahedron]", "Au": "2 Ge at 2.47 Å (180° apart) and 6 Au at 3.06 Å", "Ge": "1 Au at 2.47 Å and 3 Rh at 2.52 Å"}, "shortest_distances_of_other_pairs_Å": {"Ge–Ge": 3.06}, "lowest_mixture_of_other_formulas": [{"formula": "Rh3AuGe4", "space_group": "Pm", "share_of_atoms": 0.667, "formation_energy_eV_per_atom": -0.427, "structure_is_by_analogy": true}, {"formula": "Au", "share_of_atoms": 0.167}, {"formula": "Ge", "share_of_atoms": 0.167}], "energy_above_that_mixture_meV_per_atom": 141}, "notes_on_the_results": {"notes": ["No lower state came from starting with parallel or opposed spins."]}, "run_times": {"relaxation_and_ground_state": ["The learned potential PET-MAD, first guess at the structure, which DFT may not use (4 atoms): 10 s on 4 vCPUs (AMD EPYC).", "r²SCAN single point, 7 runs: from 8 s (4 atoms, 128 k-points, spin-polarised) to 20 s (8 atoms, 289 k-points, spin-polarised, light settings) on 4 vCPUs (Intel Xeon), summing to 85 s.", "r²SCAN single point, 2 runs (8 atoms, 392 k-points, spin-polarised, light settings): 7 to 10 s each on 16 vCPUs.", "r²SCAN relaxation (4 atoms, 675 k-points, 5 steps): 15 s on 4 vCPUs (Intel Xeon).", "r²SCAN relaxation (4 atoms, 3,456 k-points, 5 steps): 6 s on 16 vCPUs (AMD EPYC).", "r²SCAN single point with band energies (4 atoms, 784 k-points, bands at 338 k-points): 15 s on 4 vCPUs (Intel Xeon).", "r²SCAN single point with density of states (4 atoms, 2,700 k-points): 22 s on 4 vCPUs (Intel Xeon).", "r²SCAN+SOC single point with density of states (4 atoms, 2,700 k-points): 26 s on 16 vCPUs (Intel Xeon).", "Together these used 23 vCPU-minutes."]}}